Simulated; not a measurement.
{"formula": "In3GaO6", "space_group": "Ia-3", "property": "Bader charges", "method": {"name": "r²SCAN, with Bader's analysis of the density", "program": "our DFT code", "known_error": "In our tests on over 100 crystals, our DFT code's and VASP's mean charges of an element differed by 0.01 e in the median, and by about 0.3 e at most, in perchlorates, where our DFT code's match a calculation with all the electrons."}, "notes": ["A Bader charge is not an oxidation state: in a salt it's usually smaller, and in an alloy it also counts how the atoms share the space.", "Our own script averages the atoms' charges, and gives any maximum of the density on a bond between two like atoms of a non-metal or metalloid to those atoms.", "The remaining notes are on the crystal's structure and ground state.", "The gap of an oxide of Zn, Cd, In or tetravalent Sn in r²SCAN is often half the real one."], "caution": "The crystal's structure or ground state is in some doubt; see the notes after the results.", "values": {"mean_charges_e": {"In": 1.95, "Ga": 1.99, "O": -1.31}, "mean_basin_volumes_Å3": {"In": 12.2, "Ga": 7.6, "O": 13.0}}, "structure": {"cell": {"a": 9.935}, "sites": [["In", "24d", 0.2864, 0, 0.25], ["Ga", "8a", 0, 0, 0], ["O", "48e", 0.0868, 0.1331, 0.6291]], "relaxed_in": "r²SCAN", "starting_structure": "an ordered model of a disordered alloy, made by putting other elements into a structure from the Materials Project or the Crystallography Open Database and relaxing it with the learned potential PET-OMat"}, "ground_state": {"method": "r²SCAN", "program": "our DFT code", "energy_above_hull_meV_per_atom": 39, "magnetic_order": "none"}, "notes_on_the_results": {"notes": ["The remaining notes are on the crystal's structure and ground state.", "Another structure of this formula, one from Alexandria in space group R-3, lies 19 meV per atom below the crystal."]}, "run_times": {"this_property": ["Our DFT code, r²SCAN single point with Bader charges (40 atoms, 5×5×5 k-mesh): 14 s on 16 vCPUs (AMD EPYC)."]}}